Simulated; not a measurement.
{"formula": "Nb6Mo3Fe", "space_group": "P2_1/m", "property": "orbital make-up of the electronic states", "method": {"name": "r²SCAN, with Löwdin's projections of the states", "program": "our DFT code", "known_error": "In our tests on 61 crystals, our DFT code and VASP agreed within 0.05 eV on a centre and 1 point on a share nine times in ten, but another choice of orbitals often changes a share by 10 to 60% of itself, and typically moves a centre by 0.1 eV, or by 0.3 for an early metal's d and 0.7 for a metal's p."}, "notes": ["Our DFT code projects the states on free atoms' orbitals, made orthogonal by Löwdin's method, and our own script averages over energy, so counts and shares are approximate.", "A shell's centre is the mean energy of the middle 80% of its filled states, over all its element's atoms, and its marks are the means around their 10% and 90% points. Its count includes its share of the bonds, so a formally empty shell has one too.", "Energies are from the Fermi level, and states are counted down to −12 eV, or −17 for Nb 4d and Mo 4d. A shell may have gaps between its marks, so its centre is a mean and needn't be a level. Weight in a distant band can pull a mark far out, and the centre too.", "Densities of states are of both spins, and are converged to about 5%, except beside narrow peaks and in dips. Those at the Fermi level are averaged over about 0.1 eV, so beside a steep edge they take in its tail.", "The rest of the states lies in shells that aren't named, such as most elements' outer s, or in no orbital, as between the atoms. Most metals' empty p shells aren't projected on, so their neighbours' counts and shares take in part of that weight.", "The remaining notes are on the crystal's structure and ground state.", "r²SCAN puts the magnetic metals Cr, Fe and Co too low in energy beside many of their compounds, so one that has been made can seem unstable, most of all where that element is among its competing phases.", "r²SCAN can give a metal moments that are too large, or that the real one lacks, and can choose the wrong order."], "values": {"filled_shells": {"Nb 4d": {"electrons_per_atom": 4.2, "centre_eV": -2.06, "lower_mark_eV": -3.8, "upper_mark_eV": -0.5}, "Mo 4d": {"electrons_per_atom": 5.3, "centre_eV": -2.07, "lower_mark_eV": -3.7, "upper_mark_eV": -0.6}, "Fe 3d": {"electrons_per_atom": 6.7, "centre_eV": -2.25, "lower_mark_eV": -3.6, "upper_mark_eV": -0.6}}, "states_at_the_fermi_level_per_eV_per_atom": 0.7, "mean_states_per_eV_per_atom_in_ranges_from_the_fermi_level": {"−1.5 to 0 eV": 1.24, "−0.3 to 0 eV": 0.78, "0 to 0.3 eV": 0.67, "0 to 1.5 eV": 0.6}, "shares_at_the_fermi_level_percent": {"Nb 4d": 49, "Mo 4d": 24, "Fe 3d": 11, "the rest": 16}, "states_at_the_fermi_level_per_eV_per_atom_of_its_element": {"Nb 4d": 0.58, "Mo 4d": 0.57, "Fe 3d": 0.76}}, "structure": {"cell": {"a": 7.866, "b": 4.546, "c": 9.65, "beta": 106.14}, "sites": [["Nb", "2e", 0.0442, 0.25, 0.3978], ["Nb", "2e", 0.2561, 0.25, 0.9976], ["Nb", "2e", 0.3497, 0.25, 0.2961], ["Nb", "2e", 0.4474, 0.25, 0.6027], ["Nb", "2e", 0.6479, 0.25, 0.1929], ["Nb", "2e", 0.8564, 0.25, 0.8054], ["Mo", "2e", 0.1547, 0.25, 0.703], ["Mo", "2e", 0.7482, 0.25, 0.5002], ["Mo", "2e", 0.947, 0.25, 0.0987], ["Fe", "2e", 0.5517, 0.25, 0.8995]], "relaxed_in": "r²SCAN", "starting_structure": "a calculated one from the Alexandria database"}, "ground_state": {"method": "r²SCAN", "program": "our DFT code", "energy_above_hull_meV_per_atom": 49, "magnetic_order": "antiferromagnetic"}, "notes_on_the_results": {"notes": ["Within 1.5 eV of the Fermi level the density of states, per eV and atom and averaged over about 0.1 eV, is highest (1.57) at −0.75 eV. Within 1.5 eV of the Fermi level it is lowest (0.40) at +0.95 eV."]}, "run_times": {"this_property": ["Our DFT code, r²SCAN single point with density of states (40 atoms, 96 k-points, 525-point k-mesh for the density of states, spin-polarised): 10 min on 16 vCPUs (Intel Xeon)."]}}